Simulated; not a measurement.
{"reaction": "[GeCl₃(OH)₃]²⁻ + Cl⁻ + H⁺ ⇌ [GeCl₄(OH)₂]²⁻ + H₂O", "what": "Exchange of hydroxide, oxide or water for Cl⁻, and a proton, to give Ge(IV) with 4 × chloride, at a net charge of −2", "ligand": {"name": "chloride", "as_a_neutral_molecule": "HCl", "SMILES_without_its_movable_protons,_and_with_its_donors_numbered": "[Cl-:1]"}, "about": "An equilibrium in water at 25 °C and infinite dilution, of the sort that decides what wet etches, cleans and polishes dissolve and keep in solution. A complex here has one central atom, and is given in its lowest form found, with whatever number of bound waters that has. Ions and ligands are crossed to fill series, so many of these species would really precipitate, polymerise or react further, or form too slowly to be seen, and none of that is considered.", "series": ["Exchange of hydroxide, oxide or water for Cl⁻, and a proton, to give M(IV) with 4 × chloride, at a net charge of −2", "Exchange of hydroxide, oxide or water for L, with a charge of −1, and a proton, to give Ge(IV) with 4 × L, at a net charge of −2", "Exchange of hydroxide, oxide or water for Cl⁻, and a proton, to give Ge(IV) with n × chloride, at a net charge of −2", "Exchange of hydroxide, oxide or water for Cl⁻, and a proton, to give Ge(IV) with 4 × chloride, at a net charge of q"], "method": {"solvent": "There are two models of the water, both inside a continuum. The fuller one gives each solute 12 explicit outer waters, beyond any that are bound to its centre. The other has no outer waters. The continuum has no hydrogen bonds, and hydrates small or highly charged ions too weakly, so without outer waters a reaction that neutralises charge is often too favourable by many powers of ten.", "structures": "The learned potential OrbMol-v2, with a cheap continuum and corrections from DFT, searched the number of bound waters, the donors, the protons' places, the shape and the conformation. The lowest forms were then relaxed in B3LYP-D4 by PySCF, in C-PCM water with SMD's radii, with def2-SVP on H to F, def2-TZVP on heavier atoms (less the main groups' f functions), and diffuse functions on N, chalcogens and halogens. They were ranked by their free energy in ωB97M-V, the main method, less 8 kJ/mol for each bound water, which is our estimate of its gain from outer waters. The lowest was given outer waters, as were any close second and any likely form with one or two more bound waters, which may last only among outer ones. The lowest of those was then taken, by that method and the potential's vibrations, or by DFT's own where those were in doubt. It's used in every method. The model with no outer waters uses the form from which that cluster was begun, which needn't be its own lowest. Except under its clusters, a species is described below as it is with no outer waters.", "outer_waters": "The learned potential searched about 250 arrangements of the outer waters on that form, and B3LYP-D4 relaxed the whole of the likeliest cluster in which the solute keeps its protons and ligands. Its vibrations are from one-sided differences of DFT's forces, less the potential's estimate of their anharmonic error. A solute X has the chemical potential of X(H₂O)₁₂, less that of (H₂O)₁₂ at a twelfth of the liquid's concentration. One minimum so stands for the liquid's many arrangements. Bound waters may come off as it relaxes, which leaves more than 12 outer ones, and those further ones are subtracted at water's own chemical potential. The solute's conformation isn't searched again among the waters, so it may keep an inner hydrogen bond that they would really open. A free ligand, or an ion with only water's ligands, usually has the mean of two or three independent searches. Any CCSD(T) value with outer waters is ωB97M-V's, plus what CCSD(T) changes in the reaction without them, in which each proton is for this counted as H₃O⁺ less H₂O. There is none if a species has another form among the waters.", "free_energies": "All methods share the terms for nuclear motion: a rigid rotor with B3LYP-D4's unscaled harmonic vibrations, from differences of its forces, with Grimme's free-rotor entropy for modes under about 100 cm⁻¹. Small imaginary wavenumbers, which waters' nearly free turns often give, count as real. The terms include the spin's multiplicity and the symmetry number, which for a complex and its clusters is that of its donors on the nearest ideal polyhedron, halved if it's chiral and its ligand isn't. A linear complex has the whole molecule's, if that is larger. Other forms, conformers and orbital degeneracy aren't counted. Solutes are at 1 mol/L, and water is the pure liquid.", "energies": "Final energies are single points by PySCF, in the def2-TZVPD basis with density fitting, in SMD's continuum of water at 25 °C, with SMD18's radii for Br and I and at least 2 Å for each metal. Elements past Kr have def2's scalar-relativistic core potentials, and there is no other relativity, no spin–orbit coupling and no counterpoise correction. The second continuum is C-PCM, with 1.2 times the van der Waals radii (1.32 Å for H, and at least 2.4 Å for metals) and no surface tensions. The values in a vacuum are on the same structures. There most ions with two or more negative charges don't bind their last electrons, which only the basis holds in. CCSD(T) is a composite estimate of its basis limit in a vacuum, with ωB97M-V's solvation energy added: Hartree–Fock in quadruple zeta, MP2's correlation extrapolated from triple and quadruple zeta (both by PySCF), and Psi4's DLPNO-CCSD(T) less its local MP2 in triple zeta, with its normal cut-offs, but for a tight one on pairs and looser ones on triples. The bases are jun-cc-pV(n+d)Z for H, B to F and Al to Cl, cc-pwCVnZ for the d block, and aug-cc-pwCVnZ less its highest diffuse shell for the heavier p block, with core potentials from Cu on. The d block's outer cores and the heavier p block's d shells are correlated, and other cores are frozen. On 14 small reactions of ours, the local approximation was 0.014 eV (0.6% of their mean size) from canonical CCSD(T) on average, and at most 0.04 eV (3%), and bound every complex a little too weakly.", "water": "With outer waters, a water molecule's chemical potential is the step from (H₂O)₁₂ to (H₂O)₁₃, by the means of about 16 searches of each. Without them, it's that of one molecule in the continuum, at 55.34 mol/L.", "protons": "With outer waters, the proton's chemical potential is calculated, as the step from (H₂O)₁₂ to H⁺(H₂O)₁₂. Without them it isn't calculated: its hydration free energy is −1112.5 kJ/mol, which Tissandier and colleagues derived from measurements (as given by Kelly, Cramer and Truhlar, J. Phys. Chem. B 111, 408).", "properties": "Charges, spins and Wiberg's bond orders are of ωB97M-V's orbitals in SMD, in intrinsic atomic orbitals that are built on the free atoms' Hartree–Fock orbitals. The frontier levels are that calculation's too, where the lowest empty one is often a diffuse state, and the dipole is about the centre of mass.", "tests": "Of 464 species that were searched again with twice the starts, 13 came out over 14 kJ/mol lower with outer waters, which is 2.5 powers of ten in a constant, and 13 as much higher. The largest fall was 25 kJ/mol. Of 925 searches of outer waters on ions that had several, 1 ended over 25 kJ/mol above their middle one, or the lower of two. Such a stray is left out, but wouldn't be noticed in a complex with a ligand, which nearly always has only one. In 189 reactions with no outer waters, ωB97M-V/def2-QZVPPD was 2.9 kJ/mol from the main method on average (4.2% of their free energies' mean size). In 189 reactions with no outer waters, ωB97M-V by Psi4 was 0.9 kJ/mol from the main method on average (1.3% of their free energies' mean size).", "runs": "The runs below include those on rival forms, whose warnings needn't apply to the forms that are used."}, "doubts": ["Some of these results are doubtful; see the notes after them."], "results": [{"model": "with 12 outer waters", "equation": "[GeCl₃(OH)₃]²⁻ + Cl⁻ + H⁺ ⇌ [GeCl₄(OH)₂]²⁻ + H₂O", "known_error": "We found too few measured constants of this sort to check it. As a rough guide, this is the check of our binding constants. Against 553 binding constants that were measured, or follow from measured constants, ωB97M-V's values with 12 outer waters were 2.5 powers of ten off on average (50% of their mean size), with a mean error of +1.8.", "scatter": "Independent searches of one solute's outer waters scatter by about 6 kJ/mol, which here is a standard deviation of about 1.5 in the value.", "log₁₀ K of exchange": {"ωB97M-V": -1.3, "PBE0-D3(BJ)": -2.5, "r²SCAN-D4": -3.4, "CCSD(T)": 0.0}, "agreement": "The 4 methods agree in sign, and span 3.4, or 262% of ωB97M-V's value. They share the structures and the model of the water, whose errors aren't in that spread."}, {"model": "with no outer waters", "equation": "[GeCl₃(OH)₃]²⁻ + Cl⁻ + H⁺ ⇌ [GeCl₄(OH)₂]²⁻ + H₂O", "known_error": "We found too few measured constants of this sort to check it. As a rough guide, this is the check of our binding constants. Against 553 binding constants that were measured, or follow from measured constants, ωB97M-V's values with no outer waters were 9.3 powers of ten off on average (185% of their mean size), with a mean error of +9.3.", "log₁₀ K of exchange": {"ωB97M-V": 5.4, "PBE0-D3(BJ)": 8.7, "r²SCAN-D4": 7.1, "LC-ωPBE-D3(BJ)": 8.6, "CCSD(T)": 8.4}, "agreement": "The 5 methods agree in sign, and span 3.3, or 61% of ωB97M-V's value. They share the structures and the model of the water, whose errors aren't in that spread.", "in_another_continuum": {"ωB97M-V in C-PCM": 3.3}}], "free_energy's_parts_kJ_per_mol": {"ωB97M-V energy in a vacuum": -1473.8, "ωB97M-V SMD solvation": 284.4, "the protons' cited hydration": 1112.5, "B3LYP-D4 nuclear motion, with spin and symmetry": 46.2, "total with no outer waters": -30.7, "ωB97M-V change to the model with outer waters": 38.3, "total with 12 outer waters": 7.6}, "species": [{"species": "[GeCl₃(OH)₃]²⁻", "spin": "singlet", "coordination_number": 6, "shape": "octahedral", "opposite_each_other": ["Cl and OH", "Cl and OH", "Cl and OH"], "bonds_to_the_centre": [{"donor": "Cl", "B3LYP-D4_lengths_Å": [2.442, 2.444, 2.447], "ωB97M-V_bond_orders": [0.52, 0.52, 0.52]}, {"donor": "OH", "B3LYP-D4_lengths_Å": [1.86, 1.86, 1.86], "ωB97M-V_bond_orders": [0.62, 0.62, 0.62]}], "ωB97M-V_charges_e": {"Ge": 1.36, "Cl, on average": -0.57, "OH, on average": -0.55}, "most_positive_proton": {"on": "O", "ωB97M-V_charge_e": 0.38, "B3LYP-D4_bond_length_Å": 0.969}, "ωB97M-V_levels_eV": {"highest filled": -9.414, "lowest empty": 0.436}, "ωB97M-V_dipole_D": 1.33, "ωB97M-V_SMD_solvation_energy_kJ_per_mol": -776.9, "CCSD_T1_diagnostic": 0.0127, "B3LYP-D4_zero_point_energy_kJ_per_mol": 113.4, "symmetry_number": 3, "searched": {"relaxations by the learned potential": 352, "constitutions ranked by DFT": 6, "forms that DFT began to relax": 9}, "its_clusters_with_outer_waters": [{"hydrogen_bonds_given_to_the_outer_waters": 2, "hydrogen_bonds_taken_from_them": 9, "ωB97M-V_charge_on_them_e": -0.46, "B3LYP-D4_bonds_to_the_centre_Å": {"Cl": [2.334, 2.49, 2.497], "OH": [1.856, 1.859, 1.863]}, "ωB97M-V_chemical_potential_less_that_with_no_outer_waters_kJ_per_mol": -7.8}]}, {"species": "Cl⁻", "spin": "singlet", "ωB97M-V_most_negative_donor's_charge_e": -1.0, "ωB97M-V_levels_eV": {"highest filled": -8.9, "lowest empty": 2.17}, "ωB97M-V_dipole_D": 0.0, "ωB97M-V_SMD_solvation_energy_kJ_per_mol": -269.7, "CCSD_T1_diagnostic": 0.0066, "B3LYP-D4_zero_point_energy_kJ_per_mol": 0.0, "symmetry_number": 1, "its_clusters_with_outer_waters": [{"hydrogen_bonds_given_to_the_outer_waters": 0, "hydrogen_bonds_taken_from_them": 4, "ωB97M-V_charge_on_them_e": -0.25, "ωB97M-V_chemical_potential_less_that_with_no_outer_waters_kJ_per_mol": -32.2}, {"hydrogen_bonds_given_to_the_outer_waters": 0, "hydrogen_bonds_taken_from_them": 4, "ωB97M-V_charge_on_them_e": -0.27, "ωB97M-V_chemical_potential_less_that_with_no_outer_waters_kJ_per_mol": -30.5}, {"hydrogen_bonds_given_to_the_outer_waters": 0, "hydrogen_bonds_taken_from_them": 4, "ωB97M-V_charge_on_them_e": -0.26, "ωB97M-V_chemical_potential_less_that_with_no_outer_waters_kJ_per_mol": -31.9}]}, {"species": "[GeCl₄(OH)₂]²⁻", "spin": "singlet", "coordination_number": 6, "shape": "octahedral", "opposite_each_other": ["Cl and Cl", "Cl and Cl", "OH and OH"], "bonds_to_the_centre": [{"donor": "Cl", "B3LYP-D4_lengths_Å": [2.344, 2.345, 2.454, 2.459], "ωB97M-V_bond_orders": [0.6, 0.6, 0.5, 0.49]}, {"donor": "OH", "B3LYP-D4_lengths_Å": [1.853, 1.854], "ωB97M-V_bond_orders": [0.66, 0.66]}], "ωB97M-V_charges_e": {"Ge": 1.24, "Cl, on average": -0.56, "OH, on average": -0.51}, "most_positive_proton": {"on": "O", "ωB97M-V_charge_e": 0.382, "B3LYP-D4_bond_length_Å": 0.971}, "ωB97M-V_levels_eV": {"highest filled": -9.245, "lowest empty": 0.429}, "ωB97M-V_dipole_D": 0.96, "ωB97M-V_SMD_solvation_energy_kJ_per_mol": -731.4, "CCSD_T1_diagnostic": 0.012, "B3LYP-D4_zero_point_energy_kJ_per_mol": 81.7, "symmetry_number": 8, "searched": {"relaxations by the learned potential": 352, "constitutions ranked by DFT": 5, "forms that DFT began to relax": 8}, "B3LYP-D4_harmonic_wavenumbers_cm⁻¹": "110 122 126 143 150 168 206 214 231 237 254 277 281 295 302 514 595 964 970 3752 3754", "B3LYP-D4_atoms_Å": "Ge 0.000 0.000 0.000; Cl 1.889 -0.442 -1.318; Cl 0.510 -1.959 1.396; Cl -2.068 0.297 1.287; Cl -0.440 1.983 -1.171; O -1.002 -1.049 -1.153; O 0.950 0.990 1.247; H -1.897 -1.072 -0.777; H 1.235 0.355 1.924", "its_clusters_with_outer_waters": [{"hydrogen_bonds_given_to_the_outer_waters": 1, "hydrogen_bonds_taken_from_them": 8, "ωB97M-V_charge_on_them_e": -0.41, "B3LYP-D4_bonds_to_the_centre_Å": {"Cl": [2.335, 2.358, 2.364, 2.449], "OH": [1.856, 1.872]}, "ωB97M-V_chemical_potential_less_that_with_no_outer_waters_kJ_per_mol": -3.1}], "the_first_cluster's_B3LYP-D4_atoms_Å": "Ge 0.000 0.000 0.000; Cl 1.903 -0.922 -0.991; Cl 0.347 -1.283 1.948; Cl -2.028 0.893 1.043; Cl -0.397 1.397 -1.865; O -1.015 -1.343 -0.780; O 0.972 1.397 0.780; H -1.976 -1.129 -0.813; H 1.095 1.157 1.713; O 3.692 1.419 -2.462; H 3.095 0.691 -2.206; H 3.084 2.160 -2.700; O -0.636 -1.926 -3.413; H -0.722 -1.695 -2.451; H -0.791 -1.092 -3.879; O -3.854 -1.396 -0.991; H -3.947 -1.489 -0.022; H -3.834 -2.328 -1.304; O 1.879 3.496 -2.855; H 2.089 4.034 -2.052; H 1.134 2.935 -2.568; O 0.161 4.043 0.855; H 0.387 3.082 0.823; H -0.718 4.096 0.425; O -1.781 -3.724 0.449; H -1.331 -2.926 0.090; H -2.395 -3.979 -0.273; O -3.472 -1.956 1.847; H -2.933 -1.144 1.847; H -2.877 -2.639 1.459; O 3.568 2.295 0.236; H 2.676 1.913 0.405; H 3.778 1.991 -0.674; O -3.567 -4.085 -1.698; H -4.321 -4.692 -1.736; H -3.135 -4.125 -2.592; O -2.241 -4.012 -4.059; H -2.816 -3.749 -4.793; H -1.670 -3.219 -3.878; O 2.469 4.768 -0.472; H 1.597 4.643 -0.026; H 2.978 3.978 -0.173; O -2.430 3.808 -0.284; H -2.406 2.871 0.000; H -2.318 3.767 -1.246"}], "notes_on_the_results": {"doubts": ["[GeCl₄(OH)₂]²⁻: Other clusters with outer waters were dropped as DFT relaxed them (in 1 attempt, a ligand came off the centre), so any that lasted may be untypical."]}, "run_times": ["a search by a learned potential (OrbMol-v2, with a cheap continuum), with single points by B3LYP-D4 in C-PCM water in PySCF, 3 runs (3 to 10 atoms): 18 to 80 s each on 8 vCPUs (AMD EPYC, Intel Xeon).", "relaxation of the likeliest forms by B3LYP-D4 in C-PCM water, in PySCF, 2 runs (9 to 10 atoms): 191 to 259 s each on 8 vCPUs (AMD EPYC).", "a search by a learned potential (OrbMol-v2, with a cheap continuum), with single points and forces by B3LYP-D4 in C-PCM water in PySCF, 2 runs (9 to 13 atoms): 97 to 139 s each on 8 vCPUs (Intel Xeon).", "relaxation of the likeliest forms by B3LYP-D4 in C-PCM water, in PySCF (3 atoms): 17 s on 4 vCPUs (AMD EPYC).", "vibrations by B3LYP-D4 in C-PCM water, in PySCF (3 atoms): 5 s on 4 vCPUs (AMD EPYC).", "def2-TZVPD single points in PySCF, in four functionals in SMD water, and in ωB97M-V also in C-PCM and a vacuum, 9 runs (1 to 10 atoms): 9 to 301 s each on 4 vCPUs (AMD EPYC, Intel Xeon).", "vibrations by B3LYP-D4 in C-PCM water, in PySCF, 2 runs (9 to 10 atoms): 133 s each on 16 vCPUs (AMD EPYC, Intel Xeon).", "a search of outer waters by a learned potential (OrbMol-v2, with a cheap continuum), 5 runs (37 to 46 atoms): 419 to 856 s each on 32 vCPUs (AMD EPYC).", "relaxation with outer waters by B3LYP-D4 in C-PCM water, in PySCF, 5 runs (37 to 46 atoms): 310 to 791 s each on 16 vCPUs (AMD EPYC, Intel Xeon).", "vibrations with outer waters by B3LYP-D4 in C-PCM water, in PySCF, 7 runs (37 to 46 atoms): 642 to 2,884 s each on 32 vCPUs (AMD EPYC, Intel Xeon).", "def2-TZVPD single points in PySCF, in three functionals in SMD water, 2 runs (45 to 46 atoms): 1,126 to 1,134 s each on 16 vCPUs (AMD EPYC, Intel Xeon).", "single point by B3LYP-D4 in C-PCM water, in PySCF (1 atoms): 11 s on 4 vCPUs (AMD EPYC).", "def2-TZVPD single points in PySCF, in three functionals in SMD water, 3 runs (37 atoms): 535 to 639 s each on 8 vCPUs (AMD EPYC, Intel Xeon)."]}